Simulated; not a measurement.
{"formula": "ZnAlSbTe", "space_group": "R3m", "property": "point defect", "of": {"defect": "Te vacancy"}, "method": {"name": "DD-RSH-CAM supercell at one k-point, with the atoms held where r²SCAN+rVV10 left them after a search in PBEsol, and corrected for its size", "program": "VASP 6.6.1, with our DFT code for the band gap and the permittivities, and pydefect 0.10.1 for the correction", "known_error": "Seven anion vacancies' levels were 0.2 eV from measured ones on average."}, "notes": ["Charges from +2 to −4 were calculated, in a supercell of 48 atoms whose images lie 11.5 Å apart. There, at one mean-value k-point, away from Γ, VASP relaxed 22 defect structures with PBEsol, and then, with r²SCAN+rVV10, the best at each charge that the defect held. A relaxation stops, often at its first step in the second functional, once it is predicted to gain under 4 meV more in the first or 8 meV in the second, and that gain is counted. One that runs out of steps may have up to 50 meV left. The size correction (after Kumagai and Oba) uses a static permittivity of 11.0 to 11.2 by axis.", "VASP then ran DD-RSH-CAM on seven of the defect's structures and on the perfect cell, with the atoms held. Those are the states that were stable in r²SCAN or might become so, and the hybrid hasn't tested any other charge. The valence-band top is the perfect cell's highest level, moved by r²SCAN's step from its k-point to the true top, and the gap of 2.3 eV is DD-RSH-CAM's by our DFT code. These values leave out spin–orbit coupling, which narrows the ground state's gap by 0.22 eV. DD-RSH-CAM's share of exact exchange falls from 100% at short range to 11% at long range, which is the inverse of the crystal's electronic permittivity, and is half way between at 0.4 Å.", "Only the nearest neighbours are listed, so longer bonds may be left out.", "The remaining notes are on the crystal's structure and ground state.", "The gap in r²SCAN+rVV10 is typically 20 to 30% too narrow, by our tests.", "With spin–orbit coupling a gap in r²SCAN+rVV10 is usually too narrow, so it needn't be nearer the real one than the gap without."], "values": {"host_band_gap_eV": 2.28, "stable_charges": [2, 0, -2], "further_charges_may_be_stable": true, "transition_levels": [{"charges": "+2/0", "above_valence_band_eV": 0.78, "below_conduction_band_eV": 1.5}, {"charges": "0/-2", "above_valence_band_eV": 1.64, "below_conduction_band_eV": 0.64}]}, "structure": {"cell": {"a": 4.33, "c": 21.197}, "sites": [["Zn", "3a", 0, 0, 0], ["Al", "3a", 0, 0, 0.4969], ["Sb", "3a", 0, 0, 0.1229], ["Te", "3a", 0, 0, 0.6225]], "relaxed_in": "r²SCAN+rVV10", "starting_structure": "a calculated one from the Alexandria database"}, "ground_state": {"method": "r²SCAN+rVV10", "program": "our DFT code", "energy_above_hull_meV_per_atom": 9, "magnetic_order": "none"}, "notes_on_the_results": {"notes": ["The study in r²SCAN has these doubts. A charge more negative than −2 would be unusual for this defect, and isn't counted. Its last electrons may be trapped on the host's atoms beside it. With the Fermi level at the conduction-band bottom, Sb on Te's site and a distant vacancy of Sb together cost 1.2 eV less, so there this vacancy may turn into such a pair. Whether a charge more negative than −2 is stable isn't known, since that turns on an energy that this method can't give. The hybrid ran only on its structures, so a level beside a charge of −4 isn't settled here either.", "As the Fermi level rises through the gap, the defect's charge goes from +2 to 0, then −2. (+2/0) lies 0.78 eV above the valence-band top and 1.50 eV below the conduction-band bottom. It takes more than one electron at once (negative U), and there the charge +1 lies 0.22 eV higher. (0/−2) lies 1.64 eV above the valence-band top and 0.64 eV below the conduction-band bottom. It takes more than one electron at once (negative U), and there the charge −1 lies 0.18 eV higher.", "Counting from the valence-band top, the study from r²SCAN+rVV10's energies, in HSE06's gap of 2.1 eV, has (+2/0) at 0.46 eV; (0/−2) at 1.23 eV; (−2/−4) at 2.03 eV. That puts (+2/0) 1.59 eV, (0/−2) 0.82 eV and (−2/−4) 0.02 eV below HSE06's conduction-band bottom. Not all of that study's levels are settled.", "At a charge of +2, its nearest Al (at first 2.66 Å away) moves about 0.5 Å outwards, and its 3 nearest Zn (at first 2.67 Å away) move about 0.55 Å outwards. At a charge of 0, one Zn atom nearby moves 1.0 Å towards the site, and then has 1 Al at 2.73 Å, 2 Te at 2.86 Å and 1 Sb at 2.95 Å. At a charge of −2, one Zn atom nearby moves 1.6 Å towards the site, and then has 2 Zn at 2.45 to 2.92 Å and 1 Sb at 2.90 Å, while one other Zn atom moves 0.9 Å towards the site."]}, "run_times": {"this_property": ["Our DFT code, r²SCAN DFPT permittivity and Born charges with their ground state (4 atoms, 196 k-points, further k-points of its own for the field's response): 53 s on 4 vCPUs (AMD EPYC 9R45).", "Our DFT code, RPA@r²SCAN dielectric matrix at one q-point with its ground state (4 atoms, 4 k-points, 1,030 empty bands, 150 eV screening cutoff): 4 s on 16 vCPUs (AMD EPYC).", "Our DFT code, DD-RSH-CAM single point (4 atoms, 108 k-points): 11 s on 16 vCPUs (AMD EPYC).", "Our DFT code, r²SCAN single point, 2 runs (4 atoms): 4 s (108 k-points) and 7 s (392 k-points) on 4 vCPUs (Intel Xeon 6975P-C).", "Our DFT code, r²SCAN single point with band energies, 3 runs (4 atoms): from 6 s (196 k-points, bands at 4 k-points) to 7 s (108 k-points, bands at 9 k-points) on 4 vCPUs, summing to 20 s.", "Our DFT code, HSE06 single point (4 atoms, 108 k-points): 27 s on 16 vCPUs (AMD EPYC).", "Our DFT code, r²SCAN DFPT Γ-point phonons, permittivity and Born charges with their ground state (4 atoms, 196 k-points, further k-points of its own for the field's response): 30 s on 16 vCPUs (AMD EPYC).", "pydefect, finite-size charge corrections, 31 runs: 1 to 3 s each on 4 vCPUs, summing to 66 s.", "Its runs, timed or not, include those on the perfect crystal, and the semilocal search for the defect's structures."]}}